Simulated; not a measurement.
{"formula": "SmPd2Ge2", "space_group": "I4/mmm", "property": "surface energy and work function", "of": {"face": "(1 0 1)", "termination": "half a plane of Sm, with Pd at 0.98 Å beneath it as cut"}, "method": {"name": "r²SCAN on a slab", "program": "our DFT code", "known_error": "In our r²SCAN tests, work functions were 0.2 eV too low on average and up to 0.7 (37 faces of 16 crystals), and five elements' mean surface energies within 21% of measurement; compounds' are untested."}, "notes": ["The surface stress is rough: in our test on one face of a metal, it went from 0.8 to 1.9 N/m with the mesh and the thickness.", "The cut leaves half of one plane on each side, and a face that ends in a whole plane can have very different values.", "The cut breaks 17.0 Sm–Ge (3.26 Å), 17.0 Sm–Pd (3.32 Å), 8.5 Pd–Ge (2.51 Å) and 8.5 Pd–Pd (3.02 Å) bonds per nm², for the two new faces together.", "The slab is bare and stoichiometric. A learned potential (PET-OMat) chose its cut and starting positions, from which r²SCAN relaxed it. A reconstruction may have been missed, and no other thickness was tried.", "The remaining notes are on the crystal's structure and ground state.", "Sm is calculated as trivalent, with its 4f electrons held in the core, so their moment and levels are left out. Its PAW file is pslibrary's, regenerated with an added f projector that was set by agreement with VASP."], "caution": "The crystal's structure or ground state is in some doubt; see the notes after the results.", "values": {"surface_energy_J_per_m2": 1.35, "work_function_eV": 3.5, "tensile_surface_stress_averaged_over_directions_N_per_m": 0.9, "outer_atoms_move_out_from_slab_middle_A": {"Sm": -0.42}}, "structure": {"cell": {"a": 4.276, "c": 10.142}, "sites": [["Sm", "2a", 0, 0, 0], ["Pd", "4d", 0, 0.5, 0.25], ["Ge", "4e", 0, 0, 0.3792]], "relaxed_in": "r²SCAN", "starting_structure": "a calculated one from the Materials Project", "slab": {"atoms": 40, "thickness_A": 15.8, "surface_cell": {"a": 4.28, "b": 11.01, "gamma": 90.0}}}, "ground_state": {"method": "r²SCAN", "program": "our DFT code", "energy_above_hull_meV_per_atom": 0, "magnetic_order_without_4f_moments": "none"}, "notes_on_the_results": {"notes": ["Another cut of this face gives 1.36 J/m², as the mean of its two sides.", "The remaining notes are on the crystal's structure and ground state.", "Learned potentials relaxed some other structures of this formula and put them higher, and DFT didn't calculate them, so one may still be lower."]}, "run_times": {"this_property": ["The learned potential PET-OMat, first guess at the structure, which DFT may not use (5 atoms): 9 s on 4 vCPUs (AMD EPYC).", "The learned potential PET-OMat, screening and relaxations of candidate slabs, 3 runs (at most 112 atoms): from 21 s (1 face) to 2.6 min (13 faces) on 16 vCPUs (AMD EPYC), summing to 3.6 min.", "Our DFT code, r²SCAN relaxation in a fixed cell, 5 runs (cell with vacuum): from 19 s (15 atoms, 81 k-points, 4 steps) to 1.7 min (40 atoms, 36 k-points, 5 steps) on 16 vCPUs (Intel Xeon), summing to 5.7 min.", "Our DFT code, r²SCAN single point, 6 runs: from 33 s (10 atoms, 1,183 k-points) to 1.9 min (30 atoms, 91 k-points, cell with vacuum) on 16 vCPUs (Intel Xeon), summing to 7.0 min.", "Our DFT code, r²SCAN single point, 4 runs: from 26 s (5 atoms, 13×13×13 k-mesh) to 2.0 min (5 atoms, 2,275 k-points) on 4 vCPUs (Intel Xeon), summing to 5.6 min.", "Together these used 4.7 vCPU-hours.", "These runs were for 5 cuts of its faces together."]}}